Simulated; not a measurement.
{"formula": "Yb2O2(CN2)", "space_group": "P-3m1", "property": "band gap and magnetic moments under pressure", "method": {"name": "r²SCAN, from cells of slightly less and more volume with the shape and atoms relaxed, at 0 K", "program": "dft", "known_error": "In our tests of r²SCAN on nine mostly stiff crystals without moments, the gap's dE/d ln V was on average 1.0 eV from the measured one and its dE/dP 7 meV per GPa, though a soft crystal's error per GPa can be many times that, and those tests say nothing of a magnet's slopes."}, "notes": ["The slopes leave out spin–orbit coupling, which can change them.", "The remaining notes are on the crystal's structure and ground state.", "r²SCAN binds trivalent Yb too weakly, by about 0.6 eV for each Yb atom beyond its usual error, and divalent YbCl₂ by 0.4, in our tests against measurement. It also puts Yb's filled 4f levels too high, which narrows the gap of a compound of divalent Yb or closes it.", "Beside the open 4f shell of trivalent Ce, Eu or Yb, the gap in r²SCAN usually opens at the 4f levels, and was 4 to 8 times too narrow in our tests on five oxides.", "r²SCAN can choose the wrong magnetic order, or give one to a crystal that really has none."], "caution": "Some of these results are doubtful; see the notes after them.", "structure": {"cell": {"a": 3.638, "c": 8.073}, "sites": [["Yb", "2d", "1/3", "2/3", 0.3226], ["C", "1a", 0, 0, 0], ["O", "2d", "1/3", "2/3", 0.6025], ["N", "2c", 0, 0, 0.1519]], "relaxed_in": "r²SCAN", "starting_structure": "a calculated one from the Materials Project"}, "values": {"gap_slope_with_pressure_meV_per_GPa": null, "gap_slope_with_log_volume_eV": null, "least_direct_gap_slope_with_log_volume_eV": null, "log_moment_slope_with_log_volume": 0.02, "hydrostatic_bulk_modulus_GPa": 134}, "ground_state": {"method": "r²SCAN", "program": "dft", "energy_above_hull_meV_per_atom": 0, "band_gap_eV": 0.4, "band_gap_with_spin_orbit_eV": 0.32, "magnetic_order": "ferromagnetic", "kind_of_order_is_decided_in_this_method": false}, "notes_on_the_results": {"notes": ["With 2% less and more volume (steps of 0.02 in ln V), and the shape and atoms relaxed, in the same magnetic order, the pressure changes by +2.81 and −2.56 GPa, which is a bulk modulus of 134 GPa. Each 1% of volume changes a by 0.38% and c by 0.23%.", "The r²SCAN gap changes by +57 meV when squeezed and by −65 meV when stretched. Those make no single slope. The squeezed side alone gives a dE/d ln V of −2.86 eV and the stretched side −3.27, and neither counts as a result.", "The least direct gap changes by +57 meV when squeezed and by −65 meV when stretched. Those make no single slope. The squeezed side alone gives a dE/d ln V of −2.86 eV and the stretched side −3.27, and neither counts as a result.", "The integral of the spin density's size, which is 0.30 μB per atom, changes by −0.03% when squeezed and by +0.05% when stretched, so d ln m/d ln V is 0.02. The net moment doesn't change.", "The remaining notes are on the crystal's structure and ground state.", "The magnetic order is undecided, since the lowest states are too close to rank with confidence.", "The gap depends on the order: in r²SCAN and on the same k-points, another state, with opposed spins and no net moment, has a gap that is 0.11 eV wider."]}, "run_times": {"this_property": ["r²SCAN relaxation in a fixed cell, 5 runs (7 atoms, 500 k-points, spin-polarised): from 15 s (1 step) to 42 s (5 steps) on 16 vCPUs (AMD EPYC), summing to 2.1 min.", "r²SCAN single point with band energies, 3 runs (7 atoms, 500 k-points, bands at 52 k-points, spin-polarised): 28 to 31 s each on 4 vCPUs (AMD EPYC), summing to 89 s.", "Together these used 40 vCPU-minutes."]}}